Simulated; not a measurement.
{"formula": "HgGa2Se4", "space_group": "I-4", "property": "relaxed structure and ground state", "method": {"name": "OFR2", "program": "VASP 6.6.1", "in_general": "The crystal is relaxed with density functional theory in VASP, a plane-wave PAW code, using OFR2, a meta-GGA functional that takes the density's Laplacian in place of the orbitals' kinetic energy, with spin. DFT starts from a learned potential's guess (PET-MAD or PET-OMat) where that lies near the starting structure, and from the starting structure too where the guess goes far. A few collinear magnetic orders are tried wherever a moment survives, and the relaxation keeps the starting symmetry unless such an order lowers it. All this is at 0 K, for perfectly ordered crystals, without zero-point energy, spin–orbit coupling, a Hubbard U or long-range dispersion forces. VASP gives the energies, forces and stresses, and our own optimiser moves the atoms and the cell, with the stress corrected for the finite cutoff. In our tests 14 of 17 magnets with up to four atoms gave a result, for 4 to 38 core-hours each, and most larger ones hadn't after three hours on 16 CPUs. Its stress missed its energy's slope by enough to move the volumes of elemental H, Mn and Fe by 4 to 5%, and its forces on Zr were noisy by up to 0.08 eV/Å. Two elements that it doesn't take here converged in it to energies that seem too low by over 0.1 eV per atom, and a compound could do the same.", "caveats": ["In our tests this functional took one or more elements, which it isn't run on, to energies that seem too low by over 0.1 eV per atom. A compound could do the same."]}, "values": {"volume_Å3_per_atom": 25.36, "density_g_per_cm3": 6.14, "formation_energy_eV_per_atom": -0.537, "band_gap_eV": 1.15, "least_direct_gap_eV": 1.15, "magnetic_order": "none"}, "structure": {"cell": {"a": 5.737, "c": 10.785}, "sites": [["Hg", "2a", 0, 0, 0], ["Ga", "2b", 0, 0, 0.5], ["Ga", "2c", 0, 0.5, 0.25], ["Se", "8g", 0.2217, 0.2417, 0.6405]], "relaxed_in": "OFR2", "starting_structure": "a calculated one from the Materials Project", "before_relaxation": {"space_group": "I-4", "cell": {"a": 5.803, "c": 10.873}, "sites": [["Hg", "2a", 0, 0, 0], ["Ga", "2b", 0, 0, 0.5], ["Ga", "2c", 0, 0.5, 0.25], ["Se", "8g", 0.225, 0.237, 0.6388]]}}, "notes_on_the_results": {"notes": ["Relaxed HgGa₂Se₄: space group I-4, 7 atoms in the primitive cell, 25.36 Å³ per atom, 6.14 g/cm³", "Neighbours: Hg has 4 Se at 2.65 Å [HgSe₄ tetrahedron]. Ga1 has 4 Se at 2.42 Å [GaSe₄ tetrahedron, angles 102 to 113°]. Ga2 has 4 Se at 2.42 Å [GaSe₄ tetrahedron, angles 104 to 122°]. Se has 2 Ga at 2.42 Å and 1 Hg at 2.65 Å. The shortest Hg–Ga distance is 3.94 Å and Ga–Ga 3.94 Å.", "Formation energy: −0.537 eV per atom, from solid Hg (space group R-3m), α-Ga (space group Cmce) and trigonal Se (space group P3_121).", "Magnetism: no moments survive from a start with parallel spins.", "Band gap (OFR2): 1.15 eV, direct, at Γ."]}, "run_times": {"this_calculation": ["VASP, OFR2 single point, 2 runs (7 atoms): 2.5 min (32 k-points, spin-polarised, light settings) and 3.2 min (128 k-points) on 4 vCPUs (AMD EPYC).", "The learned potential PET-OMat, finite-difference Hessian to precondition DFT's relaxation (7 atoms): 12 s on 4 vCPUs (AMD EPYC).", "VASP, OFR2 relaxation (7 atoms, 32 k-points, 3 steps): 1.7 min on 16 vCPUs (AMD EPYC).", "VASP, OFR2 single point with band energies (7 atoms, 4×4×4 k-mesh, bands at 65 k-points): 2.1 min on 16 vCPUs (AMD EPYC).", "Together these used 84 vCPU-minutes."]}}